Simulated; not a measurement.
{"title": "Diffusion of Ca through PtAl₂, by Al vacancies", "series": ["Ca in intermetallic compounds, on a host atom's site", "Guests in PtAl₂, on the Al site"], "method": "Plane-wave PAW DFT in our DFT code, in a neutral periodic cell of the ideal crystal, of fixed size, at 0 K, with no zero-point energy or spin–orbit coupling. The learned potential PET-OMat-S 1.0 proposed starting structures, and gives none of the values. r²SCAN relaxed them with quicker settings: a 2×2×2 k-mesh, a smearing of 0.2 eV, coarser grids, larger cores for a host's late metals, and plane waves that fade out around 390 eV. r²SCAN's energies are single points at those structures, on a 6×6×6 mesh (interpolated from a coarser one) with that cutoff at 570 eV and a search for lower electronic and magnetic states, and are extrapolated from a smearing of 0.1 eV to none. PBEsol, RPBE and optB86b-vdW gave single points on the coarse mesh, with spin only where r²SCAN has moments and with those structures stretched to each one's own lattice, and take r²SCAN's correction for the mesh.", "search": "The potential found 9 forms and tried 35 paths between them. r²SCAN then made 10 relaxations, screened the saddles that could matter by single points, and made 1 climbing-image elastic band, from bent starts. No saddle's vibrations were calculated. The search allows one vacancy, within 5.4 Å of the guest, and at most one host atom on a wrong site, so it leaves out clusters of vacancies. This is diffusion through the perfect lattice, while in a real film grain boundaries are often much faster.", "definitions": "The migration barrier is the highest saddle of the lowest path found on which the guest can travel without end, over the defect's lowest form. The pair has to travel as a whole, so the vacancy must also get round the guest, or leave it and come back. A binding energy is positive where the two attract. The activation energies are the highest saddle over the lone guest on its site, with and without the cost of making the vacancy, and hold at low temperature while few guests are paired. But where a vacancy costs less than the binding energy, most guests on these sites are paired in equilibrium, so the one with equilibrium vacancies counts from the pair, and equals the migration barrier. Clusters aren't allowed for. A guest that prefers another sort of site has to pay that difference too. A removed host atom goes to a reservoir at either of two limits. Each is where the host meets that pure element (face-centred cubic Pt; face-centred cubic Al) or, if that comes first, where the other element's vacancies cost nothing. Each method has its own limits, which are named as in r²SCAN. These are outer bounds, which ignore antisites, the host's other compounds and any that the guest would form. A relaxation volume is by how much the defect would swell a free crystal, and directions are on the conventional cell's three axes.", "known_errors": "Against measurements, the main method's activation energies with equilibrium vacancies, taken at a pure element's chemical potential or midway between the two and not at these records' narrower limits, were 51% off on average (2.25 eV, and at worst 101% too high, for Mo in MoSi₂) for 10 cases in TiC, ZrC, NbC, NiAl, MoSi₂, TiSi₂, CoSi₂ and TiN, and 9 were too high. That misses our mark for the values. The other functionals erred alike. The cell's size and the search's limits explain a part. The rest, which wasn't tested, is probably that real samples are off stoichiometry, and diffuse by clusters of defects or along boundaries. So diffusion in a real film may be many decades faster. The barrier wasn't checked apart from the other terms. In tests, a final mesh 1.6 times as dense moved 9 barriers by 0.01 eV on average (0.4% of their size, and 0.03 eV at most), and 21 vacancies' formation energies by 0.03 eV on average (1.4% of their size, and 0.13 eV at most). Cells of twice the size moved 14 barriers by 0.09 eV on average (3.0% of their size, and 0.39 eV at most), and 12 vacancies' formation energies by 0.07 eV on average (2.3% of their size, and 0.29 eV at most). VASP in our DFT code's place moved 7 barriers by 0.01 eV on average (0.3% of their size, and 0.02 eV at most), and 4 vacancies' formation energies by 0.01 eV on average (0.3% of their size, and 0.02 eV at most). The search can miss a lower path or form. Of 53 routes that a test searched again, twice as hard and with other potentials, 4 ended with a saddle or a resting form over 0.1 eV lower, and 2 with one that much higher, by up to 23% of the barrier. Binding energies are less sure in proportion. The denser mesh moved 7 of them by 0.03 eV on average (9% of their size, and 0.06 eV at most), and the larger cells moved 10 by 0.04 eV (10%, and 0.14 eV at most).", "host": {"name": "PtAl₂", "structure": "fluorite", "space_group": "Fm-3m (225)", "r²SCAN lattice constants, Å": [5.906, 5.906, 5.906], "r²SCAN bulk modulus, GPa": 141, "supercell": "96 sites, at least 11.81 Å from their images", "formation energy, eV per atom": {"r²SCAN": -0.97, "PBEsol": -0.87, "RPBE": -0.88, "optB86b-vdW": -0.88}, "r²SCAN mean Bader charges, e": {"Pt": -4.03, "Al": 2.02}, "r²SCAN chemical potentials, in eV from the pure elements'": {"Pt-rich": {"Pt": 0.0, "Al": -1.45}, "Al-rich": {"Pt": -2.9, "Al": 0.0}}}, "values": {"migration barrier, eV": {"r²SCAN": 1.16, "PBEsol": 1.11, "RPBE": 1.04, "optB86b-vdW": 1.07}, "vacancy's formation energy, eV": {"against pure Al": {"r²SCAN": 2.47, "PBEsol": 2.51, "RPBE": 2.12, "optB86b-vdW": 2.34}, "Pt-rich": {"r²SCAN": 1.02, "PBEsol": 1.21, "RPBE": 0.8, "optB86b-vdW": 1.01}, "Al-rich": {"r²SCAN": 2.47, "PBEsol": 2.51, "RPBE": 2.12, "optB86b-vdW": 2.34}}, "activation energy with equilibrium vacancies, eV": {"Pt-rich": {"r²SCAN": 1.39, "PBEsol": 1.54, "RPBE": 1.08, "optB86b-vdW": 1.34}, "Al-rich": {"r²SCAN": 2.84, "PBEsol": 2.84, "RPBE": 2.4, "optB86b-vdW": 2.67}}, "binding energy of the lowest pair, eV": {"r²SCAN": 0.8, "PBEsol": 0.78, "RPBE": 0.76, "optB86b-vdW": 0.75}, "activation energy at a fixed concentration of vacancies, eV": {"r²SCAN": 0.37, "PBEsol": 0.34, "RPBE": 0.28, "optB86b-vdW": 0.33}, "r²SCAN binding energy of a pair 5.11 Å apart, partly with the quicker settings, eV": 0.2, "the path's highest hop that moves the guest": {"in which": "an atom of Al moves 2.97 Å and the guest moves 1.42 Å", "its top over the lowest pair, eV": {"r²SCAN": 1.16, "PBEsol": 1.11, "RPBE": 1.04, "optB86b-vdW": 1.07}}, "directions": "That barrier is for travel in all three dimensions.", "agreement": "r²SCAN, PBEsol, RPBE and optB86b-vdW put the migration barrier from 1.04 to 1.16 eV, a spread of 10% of r²SCAN's value."}, "rates": {"about": "Each is log₁₀ of a rate in s⁻¹, as ν exp(−E/kT) with that functional's energy. ν is 4.2 THz, the frequency in a sine-shaped well of the limiting hop's r²SCAN height, length and mass. That leaves out the entropy and the number of equivalent hops, which can add two or more decades, and an error of 0.1 eV is 0.75 decades at 400 °C.", "one pair's passages over the highest saddle": {"100 °C": {"r²SCAN": -3.1, "PBEsol": -2.4, "RPBE": -1.4, "optB86b-vdW": -1.9}, "400 °C": {"r²SCAN": 3.9, "PBEsol": 4.3, "RPBE": 4.8, "optB86b-vdW": 4.6}, "800 °C": {"r²SCAN": 7.2, "PBEsol": 7.4, "RPBE": 7.7, "optB86b-vdW": 7.6}}}, "the lowest form, in r²SCAN": {"form": "The guest lies off the sites, 1.44 Å from the nearest. Empty sites: Al (1.4 Å from the guest), Al (1.5 Å from the guest).", "guest's nearest atoms' distances, Å": {"Pt": [2.65, 2.65], "Al": [3.31, 3.31, 3.32, 3.32, 3.35, 3.35, 3.35, 3.35]}, "guest's Bader charge, e": 1.4, "guest's Bader volume, Å³": 13.7, "guest's moment, μB": 0.0, "relaxation volume, Å³": 4.2, "atoms around the guest (x y z from it, Å)": "Pt 1.88 -0.04 -1.88; Pt -1.88 -0.04 1.88; Al 0.07 1.45 -2.98; Al -2.98 1.45 0.07; Al 2.98 1.45 -0.07; Al -0.07 1.45 2.98; Al 0.07 -1.53 -2.98; Al -2.98 -1.53 0.07; Al 2.98 -1.53 -0.07; Al -0.07 -1.53 2.98; Pt -1.43 2.82 -1.43; Pt 1.43 2.82 1.43"}, "the highest saddle, in r²SCAN": {"on a hop in which": "an atom of Al moves 2.97 Å and the guest moves 1.42 Å", "guest's nearest atoms' distances, Å": {"Pt": [2.68, 2.72, 2.88, 2.89], "Al": [3.08, 3.09, 3.09, 3.1, 3.27, 3.37]}, "guest's Bader charge, e": 1.34, "guest's Bader volume, Å³": 12.9, "guest's moment, μB": 0.0, "relaxation volume, Å³": 9.1, "atoms around the guest (x y z from it, Å)": "Pt -1.03 1.74 -1.76; Pt -1.04 -1.77 1.78; Pt 1.94 1.50 1.51; Pt 1.93 -1.52 -1.51; Al 0.48 3.04 -0.04; Al 0.48 0.02 -3.06; Al 0.49 -0.07 3.05; Al 0.47 -3.06 0.06; Al -3.05 -1.05 0.58; Al 3.37 -0.02 -0.01"}, "path": {"about": "Energies here are r²SCAN's with the quicker settings, over form A, which is the lowest with the final ones. These hops can be repeated without end, and each round advances the guest by 2.09 Å along [1 -1 0] on average.", "forms": {"A": {"energy, eV": 0.0, "form": "The guest lies off the sites, 1.44 Å from the nearest. Empty sites: Al (1.4 Å from the guest), Al (1.5 Å from the guest)."}, "B": {"energy, eV": 0.8, "form": "The guest is on a site of Al, 0.03 Å from its centre. Empty site: Al (4.2 Å from the guest)."}}, "hops": [{"from": "A", "to": "B", "in which": "an atom of Al moves 2.97 Å and the guest moves 1.42 Å", "top, eV": 1.14}, {"from": "B", "to": "A", "in which": "an atom of Al moves 2.97 Å and the guest moves 1.42 Å", "top, eV": 1.14}]}, "run_times": ["r²SCAN relaxation of the perfect supercell, in our DFT code (96 atoms): 54 s on 16 vCPUs (Intel Xeon).", "r²SCAN single points at the full cutoff, on the fine mesh with a search for lower electronic states, and on the coarse mesh, in our DFT code, 6 runs (95 to 96 atoms): 28 to 35 s each on one H100.", "single points in PBEsol, RPBE, optB86b-vdW, in our DFT code, 4 runs (95 to 96 atoms): 9 to 16 s each on one H100.", "relaxations of a reference crystal or molecule in each functional, in our DFT code, 8 runs (1 to 4 atoms): 6 to 19 s each on 8 vCPUs (AMD EPYC, AMD EPYC 9755, Intel Xeon Platinum 8488C).", "a search for forms and paths with the learned potential PET-OMat-S 1.0, which only proposes structures (95 atoms): 302 s on 8 vCPUs (Intel Xeon).", "a stretch of the search for the lowest path, which is many r²SCAN relaxations and elastic bands, in our DFT code (95 atoms): 65 s on one H100.", "a search for single sites' forms with the learned potential PET-OMat-S 1.0, which only proposes structures, 2 runs (95 to 96 atoms): 33 to 190 s each on 4 vCPUs (Intel Xeon).", "r²SCAN relaxations of one site, in our DFT code, 2 runs (95 to 96 atoms): 23 to 39 s each on 8 vCPUs (AMD EPYC, AMD EPYC 9755)."]}